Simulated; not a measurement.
{"material": "amorphous Hf₃₅La₂₅Y₂₅Ti₁₅ oxide", "nominal_atomic_percent": {"Hf": 12.73, "La": 9.09, "O": 63.64, "Ti": 5.45, "Y": 9.09}, "how_its_cells_were_made": "The learned potential PET-MAD-S 1.6 cooled 6 melts of about 100 atoms (starting temperature 4300 to 4500 K) at 95 to 280 K/ps, with its pressure corrected to DFT's, to 45% of their starting temperature, and then to 300 K in a few ps. VASP, in r²SCAN+rVV10 without spin, then relaxed each glass's atoms and volume at 0 K. Springs kept the hot anions from pairing. So fast a quench leaves more disorder than a real glass has, and the composition may really crystallise or unmix.", "cell": "Number 6 of 6. One cell's values scatter about the glass's.", "atoms_in_the_cell": {"Hf": 12, "La": 9, "O": 63, "Ti": 6, "Y": 9}, "structure": {"method": "A learned potential's quench, last relaxed in r²SCAN+rVV10 by our DFT code.", "cubic_cell_side_angstrom": 10.961, "positions_angstrom": {"Hf": [[1.81, 1.46, 4.51], [3.09, 4.15, 10.2], [9.44, 0.62, 10.89], [0.96, 6.58, 1.01], [2.6, 7.7, 9.21], [4.79, 2.76, 5.4], [5.3, 8.19, 7.73], [3.16, 4.22, 3.02], [9.94, 6.85, 4.33], [7.05, 0.94, 2.77], [8.71, 5.73, 1.63], [8.16, 5.36, 7.13]], "La": [[0.16, 3.05, 1.75], [1.22, 8.87, 6.31], [6.25, 6.54, 10.47], [6.02, 6.35, 4.23], [4.97, 10.13, 4.81], [1.33, 4.95, 6.63], [3.89, 0.61, 8.15], [8.1, 9.18, 6.26], [3.87, 1.3, 0.98]], "O": [[2.54, 6.08, 10.52], [4.66, 8.15, 9.73], [5.27, 0.83, 10.11], [3.26, 9.98, 0.73], [6.11, 2.33, 1.48], [5.82, 8.15, 5.78], [10.18, 1.32, 8.99], [1.09, 6.99, 4.71], [5.13, 4.37, 9.64], [1.14, 7.13, 7.94], [6.25, 8.81, 0.82], [9.03, 0.62, 6.29], [5.78, 10.27, 7.39], [7.37, 4.59, 0.49], [0.93, 8.2, 10.5], [7.5, 4.56, 3.07], [7.79, 0.97, 9.28], [7.61, 0.21, 0.95], [3.86, 6.61, 7.77], [5.33, 2.44, 7.33], [1.31, 10.91, 3.29], [7.28, 8.42, 8.5], [9.03, 9.65, 10.41], [9.45, 5.95, 8.52], [7.98, 3.67, 8.57], [7.73, 10.18, 3.72], [0.63, 0.89, 0.12], [5.09, 4.73, 6.01], [1.6, 5.04, 2.13], [8.76, 1.82, 3.17], [2.95, 8.96, 4.87], [2.95, 2.07, 9.82], [0.62, 0.28, 5.82], [2.36, 2.33, 2.66], [3.56, 5.96, 4.08], [4.68, 8.22, 3.19], [3.56, 1.02, 5.58], [0.47, 3.3, 8.08], [3.05, 4.25, 8.14], [8.21, 6.86, 5.68], [2.24, 7.89, 2.06], [5.08, 3.74, 3.56], [10.08, 5.22, 5.77], [7.72, 3.72, 6.0], [0.07, 2.41, 4.27], [10.37, 5.38, 0.4], [1.46, 0.54, 8.19], [10.54, 7.67, 2.06], [5.13, 10.76, 2.47], [10.04, 5.09, 3.07], [6.38, 6.1, 7.92], [3.93, 3.81, 1.09], [9.22, 2.62, 0.26], [1.09, 3.54, 10.57], [5.5, 5.91, 1.77], [8.2, 7.14, 3.05], [6.14, 1.43, 4.66], [8.39, 7.18, 0.23], [10.01, 10.6, 1.8], [3.22, 9.15, 7.84], [10.19, 9.56, 7.74], [2.75, 3.42, 4.97], [10.03, 8.84, 4.88]], "Ti": [[4.67, 9.15, 1.63], [4.76, 4.96, 7.77], [1.08, 1.88, 9.42], [10.56, 0.36, 7.44], [6.08, 4.2, 1.95], [2.72, 7.52, 3.78]], "Y": [[10.01, 0.11, 4.03], [6.8, 2.66, 10.29], [6.74, 10.15, 9.91], [9.13, 3.59, 4.42], [9.83, 7.93, 9.41], [9.94, 4.05, 9.57], [7.47, 1.9, 7.24], [1.07, 9.81, 1.38], [8.44, 8.98, 1.7]]}}, "density": {"method": "The volume that VASP's r²SCAN+rVV10 gave after the learned potential's quench.", "known_error": "It was 4% from the measured density (root mean square) in 45 oxide glasses and dense films.", "g_per_cm3": 6.92}, "thermal_conductivity": {"method": "Calculated by the harmonic theory of Allen and Feldman, in r²SCAN+rVV10 without spin, by our plane-wave PAW DFT code. That relaxed the cell's atoms again at its volume, to 0.003 eV/Å, and found its force constants by perturbation theory, at 500 eV and Γ. They were interpolated to 4×4×4 wavevectors, with the long-ranged forces of the Born charges. A mode's diffusivity sums its couplings to the others by the heat flux, and we gave that sum's delta function a Gaussian's standard deviation of 1 meV, which is four spacings of the lower half of the modes. The modes have Bose–Einstein statistics, and the structure is frozen at every temperature. Anharmonicity, the long free paths of sound waves, any electrons' heat and a film's interfaces are left out.", "known_error": "It usually reads low, and it failed its check on films. For about 55 bulk oxide glasses at room temperature, it gave a median 0.8 of the measured value, and 0.65 to 1.1 for eight in ten. About a quarter of those were measured as diffusivities, which we multiplied by our own heat capacities. For 19 oxide and nitride films the median was 0.8 too, but that range was 0.5 to 1.6, and it predicted the changes between one laboratory's films no better than assuming none. In–Zn and In–Ga–Zn oxides read 0.45 to 0.75, and no oxide of Hf or Zr could be checked. Other temperatures are nearly unchecked, and the cold values can be much lower still, as Si₃N₄'s was at 100 K.", "at_300_k_w_per_m_k": 0.847, "along_x_y_and_z_at_300_k_w_per_m_k": [0.854, 0.848, 0.837], "by_temperature_w_per_m_k": {"100 K": 0.432, "150 K": 0.595, "200 K": 0.711, "250 K": 0.791, "300 K": 0.847, "400 K": 0.914, "500 K": 0.95, "600 K": 0.972}}, "dielectric_response": {"method": "Perturbation theory in r²SCAN+rVV10 by our DFT code, on a shifted 2×2×2 mesh, with the ions' part from the harmonic modes at Γ. One soft mode can dominate that part in a cell.", "known_error": "These weren't themselves checked against measurements. In 356 oxide cells both constants were a median 2% above those of a method in VASP, whose static constant erred by about 25% against measured oxides. That one was 1.6 to 1.8 times too high for five of nine films with much La or Zr, and only 0.4 to 0.6 of the four highest measured constants, those of Nb₂O₅, SrTa₂O₆, LaLuO₃ and a bismuth borate.", "electronic_dielectric_constant": 4.42, "static_dielectric_constant": 30.0, "mean_born_charges_e": {"Hf": 4.94, "La": 4.23, "O": -2.53, "Ti": 4.53, "Y": 3.89}}, "notes_on_the_results": {"remarks": ["1 of the 6 melts showed Bragg peaks at first, and ended amorphous only when cooled again, faster."]}, "run_times": ["r²SCAN+rVV10 relaxation, perturbation theory with a field and Allen–Feldman sums in our DFT code (99 atoms): 695 s on 16 vCPUs (AMD EPYC)."]}